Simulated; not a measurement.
{"formula": "BaSr7", "space_group": "Fm-3m", "property": "relaxed structure and formation energy", "method": {"name": "r²SCAN", "program": "dft", "known_error": "On alloys and other crystals with few anions or none in our tests, it missed measured formation enthalpies by 0.05 eV per atom and volumes by 1.5% on average. Its competing phases and elements may have used any of our builds. Put on one zero, their energies agreed within 0.13 meV per atom in nine of ten, but about one magnetic run in fifty ended in another state."}, "notes": ["A learned potential took the relaxation's first steps, and DFT finished it. No distortion of lower symmetry was looked for, except any that an order of spins or orbitals brings, so the crystal may be unstable against one.", "The hull is built from a list of measured and predicted phases of these elements, in the same method. Most of those were relaxed by a learned potential and then loosely by DFT, which in a few left the potential's cell as it was.", "The states at the Fermi level are averaged over about 0.1 eV.", "A label such as Sr1 counts that element's sites, in the structure's order.", "The formation energy is relative to bcc Ba and fcc Sr (ferromagnetic in r²SCAN, unlike the real metal; the moments lower that metal by about 8 meV per Sr atom)."], "caution": "Some of these results are doubtful; see the notes after them.", "values": {"formation_energy_eV_per_atom": -0.008, "energy_above_hull_meV_per_atom": 0, "cohesive_energy_eV_per_atom": 1.83, "band_gap_eV": 0.0, "states_at_fermi_level_per_eV_per_atom": 0.87, "unenhanced_sommerfeld_coefficient_mJ_per_K2_per_mol_of_atoms": 2.06, "density_g_per_cm3": 2.66, "volume_Å3_per_atom": 58.58, "magnetic_order": "antiferromagnetic", "kind_of_order_is_decided_in_this_method": true, "net_moment_μB_per_formula_unit": 0.0, "dimensions_of_bonding": 3, "is_polar": false, "nearest_neighbours_Å": {"Ba–Sr": 4.36, "Sr–Sr": 4.36}, "neighbours": {"Ba": "12 Sr at 4.36 Å [cuboctahedron]", "Sr1": "12 Sr at 4.36 Å [cuboctahedron]", "Sr2": "2 Ba at 4.36 Å and 10 Sr at 4.36 Å [cuboctahedron]"}, "lowest_mixture_of_other_formulas": [{"formula": "BaSr17", "space_group": "C2/m", "share_of_atoms": 0.914, "formation_energy_eV_per_atom": -0.006, "structure_is_by_analogy": true}, {"formula": "Ba13Sr2", "space_group": "P-1", "share_of_atoms": 0.086, "formation_energy_eV_per_atom": -0.022, "structure_is_from": "Alexandria"}], "energy_above_that_mixture_meV_per_atom": -1}, "structure": {"cell": {"a": 12.33}, "sites": [["Ba", "4a", 0, 0, 0], ["Sr", "4b", 0.5, 0.5, 0.5], ["Sr", "24d", 0, 0.25, 0.25]], "relaxed_in": "r²SCAN", "before_relaxation": {"source": "a calculated one from the Alexandria database", "space_group": "Fm-3m", "cell": {"a": 12.115}, "sites": [["Ba", "4a", 0, 0, 0], ["Sr", "4b", 0.5, 0.5, 0.5], ["Sr", "24d", 0, 0.25, 0.25]]}}, "notes_on_the_results": {"notes": ["Another structure of this formula, one built by analogy with a form of BaSr₃Cd₄, in space group P4/mmm, lies 24 meV per atom above the crystal.", "The relaxed crystal is itself among the listed phases, one from Alexandria.", "DFT often gives a metal weak moments that the real one lacks, so this one's may not be real.", "In its magnetic order, a distortion strains the crystal by up to 0.8%, which is averaged out in the structure that is given."]}, "run_times": {"relaxation_and_ground_state": ["The learned potential PET-MAD, first guess at the structure, which DFT may not use (8 atoms): 12 s on 4 vCPUs (AMD EPYC).", "r²SCAN single point, 8 runs: from 6 s (8 atoms, 4×4×4 k-mesh, light settings) to 59 s (16 atoms, 32 k-points, spin-polarised, light settings) on 4 vCPUs (AMD EPYC), summing to 4.8 min.", "r²SCAN relaxation, 5 runs (spin-polarised): from 15 s (8 atoms, 6×6×6 k-mesh, 3 steps) to 35 s (16 atoms, 108 k-points, 3 steps) on 16 vCPUs (AMD EPYC), summing to 1.8 min.", "r²SCAN single point with band energies (16 atoms, 108 k-points, bands at 35 k-points, spin-polarised): 57 s on 16 vCPUs (AMD EPYC).", "Together these used 64 vCPU-minutes."]}}